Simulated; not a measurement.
{"formula": "Cu2TiSe3", "space_group": "C2/m", "property": "point defect", "of": {"defect": "interstitial Ti"}, "method": {"name": "HSE06 supercell at one k-point, with the atoms held where r²SCAN left them after a search in PBEsol, and corrected for its size", "program": "VASP 6.6.1, with our DFT code for the band gap and the permittivities, and pydefect 0.10.1 for the correction"}, "notes": ["VASP then ran HSE06 on four of the defect's structures and on the perfect cell, with the atoms held. Those are the states that were stable in r²SCAN or might become so, with any other spin that lay lowest in PBEsol but that neither of the two could hold, and the hybrid hasn't tested any other charge. The valence-band top is the perfect cell's highest level, moved by r²SCAN's step from its k-point to the true top, and the gap of 0.8 eV is HSE06's by our DFT code.", "Where Ti has a partly filled d or f shell, its levels are less sure, since its structures and spins come from semilocal functionals, and a hybrid too can misplace such a shell.", "Each charge's spin was chosen at a k-point that splits degenerate levels, and in PBEsol unless another came close there, so a higher one may be the true one. Only its likeliest places were calculated, so a lower one may have been missed. Only the nearest neighbours are listed, so longer bonds may be left out.", "The remaining notes are on the crystal's structure and ground state.", "r²SCAN puts Cu's and Ag's filled d levels too high, so such a compound's gap is typically 0.6 to 1.1 eV too narrow, and can close."], "caution": "Some of these results are doubtful; see the notes after them.", "values": {"host_band_gap_eV": 0.84, "stable_charges": null, "transition_levels": [{"charges": "+3/+2", "above_valence_band_eV": null, "below_conduction_band_eV": null}, {"charges": "+2/+1", "above_valence_band_eV": null, "below_conduction_band_eV": null}, {"charges": "+1/0", "above_valence_band_eV": null, "below_conduction_band_eV": null}]}, "structure": {"cell": {"a": 18.724, "b": 3.758, "c": 6.691, "beta": 95.09}, "sites": [["Cu", "4i", 0.0418, 0, 0.1635], ["Cu", "4i", 0.2898, 0, 0.5626], ["Ti", "4i", 0.3532, 0, 0.9427], ["Se", "4i", 0.0901, 0, 0.8431], ["Se", "4i", 0.2448, 0, 0.2107], ["Se", "4i", 0.4172, 0, 0.6409]], "relaxed_in": "r²SCAN", "starting_structure": "a calculated one, made by putting other elements into a structure from the Materials Project or the Crystallography Open Database and relaxing it with the learned potential PET-OMat"}, "ground_state": {"method": "r²SCAN", "program": "our DFT code", "energy_above_hull_meV_per_atom": 0, "magnetic_order": "none"}, "notes_on_the_results": {"notes": ["Charges from +4 to +2 were calculated, in a supercell of 48 atoms whose images lie 10.1 Å apart. There, at one mean-value k-point, away from Γ, VASP relaxed eleven defect structures with PBEsol, and then, with r²SCAN, the best at each charge that the defect held. A relaxation stops, often at its first step in the second functional, once it is predicted to gain under 4 meV more in the first or 8 meV in the second, and that gain is counted. One that runs out of steps may have up to 50 meV left. The size correction (after Kumagai and Oba) uses a static permittivity of 12 to 31 by axis, from our DFT code's perturbation theory with r²SCAN. That functional gives this crystal a direct gap of only 0.47 eV, so the permittivity is a rough one, from a coarse k-mesh that avoids the points of high symmetry.", "As the Fermi level rises through the gap, the defect's charge seems to go from +3 to +2, then +1, then 0. (+3/+2) isn't settled: at a charge of +2, a further electron may well be held like the one before it, but this method can't show by how much. (+2/+1) isn't settled: at a charge of +2, a further electron may well be held like the one before it, but this method can't show by how much. (+1/0) isn't settled: at a charge of +1, a further electron may well be held like the one before it, but this method can't show by how much. It isn't known whether the defect can turn negative.", "Counting from the valence-band top, the study from r²SCAN's energies, in the same gap, has (+3/+2) not settled; (+2/+1) not settled; (+1/0) not settled. Not all of that study's levels are settled.", "At a charge of +3, with one unpaired electron and 82% of the atoms' spin on one Ti, it has 6 Se at 2.63 to 2.71 Å and 2 Cu at 2.64 Å.", "These further numbers aren't settled. Another state at a charge of +2 isn't counted, since a carrier has a wide orbital, which in so small a cell gains too much by exchange with itself. If it is counted, then by HSE06's own states, at +4, +3 and +2, (+3/+2) lies 0.14 eV inside the conduction band. The energy of so spread an electron depends on the cell. At its one k-point, the perfect crystal's lowest empty level lies 0.33 eV above the conduction-band bottom, and the electron gains up to 0.14 eV by exchange with itself."], "on_the_method": {"known_error": "This sort of defect wasn't checked systematically, but donors' levels deeper than 0.1 eV were 0.3 eV from measured ones on average, and anion vacancies' 0.5 eV."}}, "run_times": {"this_property": ["Our DFT code, r²SCAN single point (12 atoms, 36 k-points): 9 s on 4 vCPUs (Intel Xeon).", "Our DFT code, HSE06 single point with band energies (12 atoms, 80 k-points, bands at 4 k-points): 4.3 min on 16 vCPUs (AMD EPYC).", "Our DFT code, HSE06 single point (12 atoms, 80 k-points): 3.1 min on 16 vCPUs (AMD EPYC).", "Our DFT code, r²SCAN single point with band energies (12 atoms, 135 k-points, bands at 4 k-points): 23 s on 4 vCPUs (Intel Xeon).", "Our DFT code, r²SCAN DFPT permittivity and Born charges with their ground state (12 atoms, 36 k-points): 3.6 min on 16 vCPUs (AMD EPYC).", "Our DFT code, r²SCAN DFPT Γ-point phonons with their ground state (12 atoms, 36 k-points): 16 min on 16 vCPUs (AMD EPYC).", "pydefect, finite-size charge corrections, 18 runs: 2 to 3 s each on 4 vCPUs (AMD EPYC), summing to 43 s.", "Its runs, timed or not, include those on the perfect crystal, and the semilocal search for the defect's structures."]}}